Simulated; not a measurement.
{"formula": "Cd4MnTe4Se", "space_group": "I-4", "property": "magnetic ground state among collinear orders", "method": {"name": "r²SCAN+rVV10", "program": "dft", "known_error": "On insulators without a U in our tests, it told rightly whether a magnet has a net moment or is an antiferromagnet in 124 of 135, missed measured ordered moments by 0.4 μB on average, and gave an order to 9 of 22 that really have none. Its competing phases and elements may have used any of our builds. Put on one zero, their energies agreed within 0.13 meV per atom in nine of ten, but about one magnetic run in fifty ended in another state."}, "notes": ["The moments are spins alone, and a site's is that within a sphere whose radius is about 0.4 of its atom's shortest bond.", "The values with spin–orbit coupling rest on a further run, with no atom moved and the spins started along c. All the others leave it out.", "Without a U, the gap in r²SCAN+rVV10 of a compound with moments on an open d shell can be several times too narrow.", "With spin–orbit coupling a gap in r²SCAN+rVV10 is usually too narrow, so it needn't be nearer the real one than the gap without."], "caution": "Some of these results are doubtful; see the notes after them.", "values": {"magnetic_order": "antiferromagnetic", "kind_of_order_is_decided_in_this_method": true, "net_moment_μB_per_formula_unit": 0.0, "site_moments_μB": {"Mn": [4.37, -4.37]}, "with_spin_orbit": {"sizes_of_spin_moments_μB": {"Mn": 4.36}}, "without_it_on_the_same_k_points": {"sizes_of_spin_moments_μB": {"Mn": 4.36}}, "list_of_orders": [{"order": "the ground state's order (spins opposed in none of the Mn–Mn pairs at 6.39 Å and all at 7.82 Å)", "energy_meV_per_magnetic_atom": -5.6}, {"order": "spins opposed in none of the Mn–Mn pairs at 6.39 Å and half at 7.82 Å", "energy_meV_per_magnetic_atom": -4.2}, {"order": "spins opposed in all of the Mn–Mn pairs at 6.39 Å and half at 7.82 Å", "energy_meV_per_magnetic_atom": -3.9}, {"order": "parallel spins", "energy_meV_per_magnetic_atom": 0}]}, "structure": {"cell": {"a": 10.093, "c": 6.394}, "sites": [["Cd", "8g", 0.096, 0.3057, 0.4856], ["Mn", "2a", 0, 0, 0], ["Te", "8g", 0.0968, 0.8014, 0.758], ["Se", "2c", 0, 0.5, 0.25]], "relaxed_in": "r²SCAN+rVV10", "starting_structure": "a calculated one, made by putting other elements into a structure from the Materials Project or the Crystallography Open Database and relaxing it with the learned potential PET-OMat"}, "ground_state": {"method": "r²SCAN+rVV10", "program": "dft", "energy_above_hull_meV_per_atom": 41}, "notes_on_the_results": {"notes": ["By their coarse meshes of k-points, the list's energies can be several meV off.", "Spins are parallel out to 6.39 Å, and opposed in all of the Mn–Mn pairs at 7.82 Å and in none at 10.09 Å. The spins form alternating (100) layers, 5.0 Å apart. With its spins parallel, the net moment is 5.00 μB per formula unit, which counts the spin outside the spheres too.", "This is the lowest state found from four collinear starts. The list's distances and energies, per Mn, are from rougher runs with fewer k-points, on the structure relaxed from parallel spins. With the full k-points, and relaxed only where that promised a gain, this state lies 5.3 meV per Mn below parallel spins. Relaxing this order promised next to no gain, so its structure is the one to which the parallel start relaxed.", "The ground state's band edges weren't searched for again with spin–orbit coupling, so its gap with that may be too wide."]}}